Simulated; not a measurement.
{"formula": "Ti4PdAu", "space_group": "P4/mmm", "property": "relaxed structure and formation energy", "method": {"name": "r²SCAN", "program": "our DFT code", "known_error": "On alloys and other crystals with few anions or none in our tests, it missed measured formation enthalpies by 0.05 eV per atom and volumes by 1.5% on average. Its competing phases and elements may have used any of our builds. Put on one zero, their energies agreed within 0.13 meV per atom in nine of ten, but about one magnetic run in fifty ended in another state."}, "notes": ["A learned potential took the relaxation's first steps, and DFT finished it. No distortion of lower symmetry was looked for, except any that an order of spins or orbitals brings, so the crystal may be unstable against one.", "The values with spin–orbit coupling rest on a further run, with no atom moved. All the others leave it out. In our tests on six compounds, our DFT code and VASP differed by 0.01 eV per atom on average in the coupling's effect on the formation energy.", "The hull is built from a list of measured and predicted phases of these elements, in the same method. Most of those were relaxed by a learned potential and then loosely by DFT, which in a few left the potential's cell as it was.", "In our tests the cohesive energies of 22 transition metals missed by 0.4 eV per atom on average, and a compound carries its elements' errors in proportion.", "The states at the Fermi level are averaged over about 0.1 eV.", "A label such as Ti1 counts that element's sites, in the structure's order.", "The formation energy is relative to ω-Ti (lower in r²SCAN than its usual form), fcc Pd (ferromagnetic in r²SCAN, unlike the real metal; the moments lower that metal by about 10 meV per Pd atom) and fcc Au.", "Our list of phases has no other structure of this formula, so none was compared."], "values": {"formation_energy_eV_per_atom": -0.405, "energy_above_hull_meV_per_atom": 38, "cohesive_energy_eV_per_atom": 4.78, "band_gap_eV": 0.0, "states_at_fermi_level_per_eV_per_atom": 0.61, "unenhanced_sommerfeld_coefficient_mJ_per_K2_per_mol_of_atoms": 1.44, "density_g_per_cm3": 8.31, "volume_Å3_per_atom": 16.48, "magnetic_order": "none", "formation_energy_with_spin_orbit_eV_per_atom": -0.417, "band_gap_with_spin_orbit_eV": 0.0, "states_at_fermi_level_with_spin_orbit_per_eV_per_atom": 0.6, "dimensions_of_bonding": 3, "is_polar": false, "nearest_neighbours_Å": {"Ti–Pd": 2.73, "Ti–Ti": 2.8, "Ti–Au": 2.83}, "neighbours": {"Ti1": "8 Ti (4 at 2.80 and 4 at 3.07 Å) and 4 Au at 2.83 Å", "Ti2": "4 Pd at 2.73 Å and 9 Ti (4 at 2.80, 4 at 3.07 and 1 at 3.31 Å)", "Pd": "8 Ti at 2.73 Å and 4 Pd at 3.07 Å", "Au": "8 Ti at 2.83 Å and 4 Au at 3.07 Å [cuboctahedron]"}, "lowest_mixture_of_other_formulas": [{"formula": "Ti3Au", "space_group": "Pm-3n", "share_of_atoms": 0.667, "formation_energy_eV_per_atom": -0.387, "structure_is_from": "the Materials Project"}, {"formula": "Ti2Pd3", "space_group": "Cmcm", "share_of_atoms": 0.208, "formation_energy_eV_per_atom": -0.616, "structure_is_from": "the Materials Project"}, {"formula": "Ti2Pd", "space_group": "I4/mmm", "share_of_atoms": 0.125, "formation_energy_eV_per_atom": -0.453, "structure_is_from": "the Materials Project"}], "energy_above_that_mixture_meV_per_atom": 38}, "structure": {"cell": {"a": 3.071, "c": 10.48}, "sites": [["Ti", "2g", 0, 0, 0.3263], ["Ti", "2h", 0.5, 0.5, 0.1581], ["Pd", "1a", 0, 0, 0], ["Au", "1d", 0.5, 0.5, 0.5]], "relaxed_in": "r²SCAN", "before_relaxation": {"source": "a calculated one from the Open Quantum Materials Database", "space_group": "P4/mmm", "cell": {"a": 3.096, "c": 10.302}, "sites": [["Ti", "2g", 0, 0, 0.3234], ["Ti", "2h", 0.5, 0.5, 0.1585], ["Pd", "1a", 0, 0, 0], ["Au", "1d", 0.5, 0.5, 0.5]]}}, "notes_on_the_results": {"notes": ["No lower state came from starting with parallel spins."]}, "run_times": {"relaxation_and_ground_state": ["The learned potential PET-MAD, first guess at the structure, which DFT may not use (6 atoms): 16 s on 4 vCPUs (AMD EPYC).", "Our DFT code, r²SCAN single point, 5 runs (6 atoms): from 7 s (324 k-points, light settings) to 11 s (128 k-points, spin-polarised) on 4 vCPUs (AMD EPYC), summing to 47 s.", "Our DFT code, r²SCAN relaxation (6 atoms, 392 k-points, 8 steps): 20 s on 4 vCPUs (AMD EPYC).", "Our DFT code, r²SCAN single point with band energies (6 atoms, 486 k-points, bands at 207 k-points): 16 s on 4 vCPUs (AMD EPYC).", "Our DFT code, r²SCAN single point with density of states (6 atoms, 200 k-points, 1,600-point k-mesh for the density of states): 14 s on 4 vCPUs (AMD EPYC).", "Our DFT code, r²SCAN+SOC single point with density of states (6 atoms, 200 k-points, 1,600-point k-mesh for the density of states): 16 s on 16 vCPUs (AMD EPYC).", "Together these used 12 vCPU-minutes."]}}